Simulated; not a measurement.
{"formula": "Bi2Te2S", "space_group": "R-3m", "property": "core-level shift in X-ray photoemission", "of": {"line": "Te 3d", "reference": "NiTe₂, in space group 164"}, "method": {"name": "r²SCAN without spin–orbit coupling, with a core electron taken out of one atom in a supercell of 80 atoms, and the valence electrons relaxed (ΔSCF). Our own script subtracts the reference crystal's result", "program": "VASP 6.6.1, with our DFT code and pydefect 0.10.1 for a charged supercell's images", "known_error": "In our tests on 31 lines of mostly covalent crystals with a gap and no oxygen or halogen, it missed the measured shifts by 0.3 eV on average, usually too high, and by about 0.9 in diamond, AlN and ZnS, while in ionic oxides most shifts were about 1 eV too high."}, "notes": ["The hole leaves the supercell charged. The screening part includes a correction of +0.09 eV for its periodic images, with the electrons' permittivity of 12.6 to 20.3 that our DFT code gives in r²SCAN.", "Counted from the valence band's top, as the known error's measurements of such crystals are too, a shift tells as much of that top as of the atom's charge. Counted from the Fermi level, as most spectra are, the line would lie higher by up to that top's real distance from the conduction band. The top is r²SCAN's, whose error differs between kinds of state, so a small shift between two crystals with unlike tops may be the functional's.", "If the valence band's top is mainly of the p states of Te, spin–orbit coupling would raise it, and the shift with it, by tenths of an eV.", "A positive shift is a higher binding energy than the reference's. The initial-state part is from the level's depth in the ground state, and the screening part is positive where the hole is screened less well than in the reference. Satellites, vibrations and surfaces are left out.", "The level's depth is from the crystal's own cell, and the screening part from two runs of the supercell with the same settings, with the hole and without. There the hole's atom is a species of its own, and the others may have softer PAW files.", "The reference was calculated at its measured structure.", "The remaining notes are on the crystal's structure and ground state.", "The ground state's two gaps alone don't show whether spin–orbit coupling has inverted the bands.", "Without spin–orbit coupling, the gap in r²SCAN+rVV10 of a compound of Pb, Bi or Po can be far wider than the real one, as it is in PbTe and Bi₂Te₃.", "With spin–orbit coupling a gap in r²SCAN+rVV10 is usually too narrow, unless the bands are inverted, so it needn't be nearer the real one than the gap without."], "caution": "The crystal's structure or ground state is in some doubt; see the notes after the results.", "structure": {"cell": {"a": 4.256, "c": 30.538}, "sites": [["Bi", "6c", 0, 0, 0.3901], ["Te", "6c", 0, 0, 0.2185], ["S", "3a", 0, 0, 0]], "relaxed_in": "r²SCAN+rVV10", "starting_structure": "a measured one from the Crystallography Open Database"}, "values": {"binding_energy_from_the_valence_band_top_eV": 572.08, "binding_energy_shift_eV": -0.54, "initial_state_part_eV": -0.99, "screening_part_eV": 0.45, "counted_from": "the valence band's top", "reference_counted_from": "the Fermi level"}, "ground_state": {"method": "r²SCAN+rVV10", "program": "our DFT code", "energy_above_hull_meV_per_atom": 0, "magnetic_order": "none"}, "notes_on_the_results": {"notes": ["The remaining notes are on the crystal's structure and ground state.", "Learned potentials relaxed some other structures of this formula and put them higher, and DFT didn't calculate them, so one may still be lower."]}, "run_times": {"this_property": ["Our DFT code, r²SCAN DFPT permittivity and Born charges with their ground state (5 atoms, 256 k-points, 256-point k-mesh for the density and further k-points of its own for the field's response): 33 s on 16 vCPUs (AMD EPYC).", "pydefect, image-charge correction: 2 s on 4 vCPUs (AMD EPYC).", "Its runs, timed or not, include those on its reference."]}}